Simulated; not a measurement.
{"material": "V3Sb", "space_group": "Pm-3n (223)", "method": "Plane-wave PAW DFT in our DFT code, on a perfect, fully ordered crystal, which may really be disordered, or stable only at another pressure or temperature. The main method, r²SCAN, relaxed it at 0 K within its space group, and searched its primitive cell for a lower electronic or magnetic state. Its Fermi surface is in r²SCAN, PBEsol, LAK (the meta-GGA of Lebeda, Aschebrock and Kümmel), HSE06 and r²SCAN with spin–orbit coupling, all from that structure and any moments, with no further search. Spin–orbit coupling is left out unless it's named. The interpolated bands were cut into sheets at a row of energies, for a thermal mean at 295 K, and Chambers's formula was summed over the electrons' semiclassical orbits on them, without magnetic breakdown. Except in any section on phonons, the scattering isn't calculated. Every state is assumed to have either the same mean free path λ or the same relaxation time, whose size then cancels from the weak-field Hall coefficient. In r²SCAN, PBEsol, LAK, HSE06 and r²SCAN with spin–orbit coupling the sheets are the program's coarser ones, since the run with the usual ones failed. The Hall tensors for assumed scattering in r²SCAN, PBEsol, LAK, HSE06 and r²SCAN with spin–orbit coupling, at 295 K, and any bands' parts of them, come instead from further runs, in which our own code summed the weak-field limit of Chambers's formula over the sheets' triangles, with no orbits. Those sheets were cut at the usual accuracy. In PBEsol that sum took a denser row of energies, since its terms change sharply with energy.", "definitions": "The Hall tensor R is that of E = (R B) × J, and is negative for electrons. Its mean is a third of its trace. The Hall density is 1/|eR|, from that mean, and counts the carriers only for a single round pocket. ρλ is the resistivity times an equal path, and its mean is that of the mean conductivity. The Hall mobility is the size of the mean R over the mean resistivity, so in an anisotropic metal it mixes directions. It's left out where the anisotropy is extreme, or puts it above the mobility for every choice of axes. The ballistic conductance is per area of the named plane. x lies along a, y in the plane of a and b, and z at right angles to both.", "tests": "Our tests, as shares of a Hall tensor's largest component (or of 0.5e-10 m³/C, if that is more), for assumed scattering: in the main method, finer meshes and sheets moved about 4,000 metals' tensors at 0 K by a median 0.3%, about one in 100 by over 10%, and the worst by 56%. Our own sum over the triangles stands in for the orbits where the usual sheets failed, where ρλ differs over tenfold between directions, or where the tensors at 0 and 295 K lie very far apart. In PBEsol, VASP with BoltzTraP2 repeated 131 cells of up to 8 atoms within a median 2.5% for equal paths and 5% for equal times, though a tenth were over about 20% off, and the worst 73%. The finer settings moved the mean transverse magnetoresistance at 100 T nm by a median 0.3% of itself and up to 20%, where it's over 0.001%. HSE06's k-mesh is twice as coarse as the others', and neither it nor the phonons' meshes were tested.", "lab_check": "Our Hall coefficients missed their lab check, which was fixed beforehand for equal paths. In 15 nonmagnetic compounds at room temperature, two of them silicides and none an aluminide, the main method's differed from the measured ones by a median 59%, with one sign wrong, and 5 of 14 elements' signs were wrong too. For equal times the compounds' differed by 57%, with no sign wrong. With the phonons' own scattering they differed by 39%, with no sign wrong, in the 14 that gave a value. Most of the measurements are of films or were read off figures, and three doubtful ones were left out. Other studies of three of our worst misses, which we looked for only afterwards, differ from those used by up to tenfold and lie nearer to ours, so these figures may overstate our errors up to twofold.", "series": ["Crystals in Pm-3n with 2 Sb and 6 X in the primitive cell: Hall coefficients", "Crystals in Pm-3n with 6 V and 2 X in the primitive cell: Hall coefficients"], "doubts": ["Some of these results are doubtful; see the notes after them."], "with_the_phonons'_scattering": "Its phonons weren't calculated, so its stability is unchecked too.", "Hall_coefficient_at_295_K_for_assumed_scattering_1e-10_m3_C": {"r²SCAN": {"equal_mean_free_paths": 8.86, "equal_relaxation_times": 5.41}, "PBEsol": {"equal_mean_free_paths": 5.44, "equal_relaxation_times": 1.25}, "LAK": {"equal_mean_free_paths": 9.58, "equal_relaxation_times": 8.13}, "HSE06": {"equal_mean_free_paths": -13.1, "equal_relaxation_times": -11.4}, "r²SCAN with spin–orbit coupling": {"equal_mean_free_paths": 8.61, "equal_relaxation_times": 5.61}}, "its_mean_for_equal_paths": {"sign": "The methods disagree on its sign.", "range_across_methods_1e-10_m3_C": 22.7, "as_percent_of_their_mean_size": 250.0}, "from_that_mean": {"r²SCAN": {"sign": "as of holes", "Hall_density_1e22_per_cm3": 0.705, "Hall_density_per_atom": 0.104, "Hall_mobility_for_each_nm_of_path_cm2_V_s": 2.85}, "PBEsol": {"sign": "as of holes", "Hall_density_1e22_per_cm3": 1.15, "Hall_density_per_atom": 0.169, "Hall_mobility_for_each_nm_of_path_cm2_V_s": 2.04}, "LAK": {"sign": "as of holes", "Hall_density_1e22_per_cm3": 0.652, "Hall_density_per_atom": 0.0961, "Hall_mobility_for_each_nm_of_path_cm2_V_s": 2.8}, "HSE06": {"sign": "as of electrons", "Hall_density_1e22_per_cm3": 0.476, "Hall_density_per_atom": 0.0702, "Hall_mobility_for_each_nm_of_path_cm2_V_s": 2.81}, "r²SCAN with spin–orbit coupling": {"sign": "as of holes", "Hall_density_1e22_per_cm3": 0.725, "Hall_density_per_atom": 0.107, "Hall_mobility_for_each_nm_of_path_cm2_V_s": 2.72}}, "by_band_in_r²SCAN_for_equal_paths": {"about": "The bands near the Fermi level, upwards in energy, but for those with next to no part. Two that a screw axis sticks together on a face of the zone count as one.", "bands": [{"percent_of_the_conductivity": 4.3, "part_of_the_mean_Hall_coefficient_1e-10_m3_C": 2.62}, {"percent_of_the_conductivity": 6.9, "part_of_the_mean_Hall_coefficient_1e-10_m3_C": 3.41}, {"percent_of_the_conductivity": 42.6, "part_of_the_mean_Hall_coefficient_1e-10_m3_C": 13.7}, {"percent_of_the_conductivity": 32.8, "part_of_the_mean_Hall_coefficient_1e-10_m3_C": -6.2}, {"percent_of_the_conductivity": 8.5, "part_of_the_mean_Hall_coefficient_1e-10_m3_C": -2.6}, {"percent_of_the_conductivity": 2.5, "part_of_the_mean_Hall_coefficient_1e-10_m3_C": -1.06}, {"percent_of_the_conductivity": 2.3, "part_of_the_mean_Hall_coefficient_1e-10_m3_C": -1.01}]}, "magnetoresistance": {"about": "The rise of the resistivity in a field, in % and to no finer than 0.001, for equal paths. It depends only on the field times the path. A mean is over fields and currents along x, y and z. These values have no lab check.", "transverse_mean": {"r²SCAN": {"100 T nm": 5.1, "1000 T nm": 110.0}, "PBEsol": {"100 T nm": 4.1, "1000 T nm": 90.0}, "LAK": {"100 T nm": 6.4, "1000 T nm": 130.0}, "HSE06": {"100 T nm": 8.7, "1000 T nm": 160.0}, "r²SCAN with spin–orbit coupling": {"100 T nm": 4.7, "1000 T nm": 110.0}}, "longitudinal_mean": {"r²SCAN": {"100 T nm": 1.8, "1000 T nm": 21.0}, "PBEsol": {"100 T nm": 1.3, "1000 T nm": 17.0}, "LAK": {"100 T nm": 2.1, "1000 T nm": 21.0}, "HSE06": {"100 T nm": 2.6, "1000 T nm": 22.0}, "r²SCAN with spin–orbit coupling": {"100 T nm": 1.5, "1000 T nm": 20.0}}}, "Fermi_surface": {"r²SCAN": {"rho_lambda_1e-16_ohm_m2": 31.0, "mean_speed_1e5_m_s": 2.28, "ballistic_conductance_1e15_S_m2": {"(001)": 0.233, "(110)": 0.242, "(111)": 0.245}}, "PBEsol": {"rho_lambda_1e-16_ohm_m2": 26.6, "mean_speed_1e5_m_s": 2.3, "ballistic_conductance_1e15_S_m2": {"(001)": 0.271, "(110)": 0.28, "(111)": 0.288}}, "LAK": {"rho_lambda_1e-16_ohm_m2": 34.2, "mean_speed_1e5_m_s": 2.28, "ballistic_conductance_1e15_S_m2": {"(001)": 0.211, "(110)": 0.22, "(111)": 0.222}}, "HSE06": {"rho_lambda_1e-16_ohm_m2": 46.7, "mean_speed_1e5_m_s": 3.36, "ballistic_conductance_1e15_S_m2": {"(001)": 0.153, "(110)": 0.161, "(111)": 0.163}}, "r²SCAN with spin–orbit coupling": {"rho_lambda_1e-16_ohm_m2": 31.7, "mean_speed_1e5_m_s": 2.24, "ballistic_conductance_1e15_S_m2": {"(001)": 0.229, "(110)": 0.237, "(111)": 0.24}}}, "at_0_K": {"Hall_coefficient_1e-10_m3_C": {"r²SCAN": {"equal_mean_free_paths": -5.74, "equal_relaxation_times": -11.9}, "HSE06": {"equal_mean_free_paths": -26.0, "equal_relaxation_times": -26.1}}, "largest_change_of_a_component_with_finer_meshes_and_sheets_in_r²SCAN": {"equal_mean_free_paths": {"1e-10_m3_C": 0.042, "percent_of_the_largest_component": 0.7}, "equal_relaxation_times": {"1e-10_m3_C": 0.043, "percent_of_the_largest_component": 0.4}}}, "copper_calculated_likewise": {"Hall_coefficient_at_295_K_1e-10_m3_C": {"with_the_phonons'_scattering": {"r²SCAN": -0.399, "PBEsol": -0.389, "RPBE": -0.477}, "equal_mean_free_paths": {"r²SCAN": -0.357, "PBEsol": -0.358, "LAK": -0.35, "HSE06": -0.375}, "equal_relaxation_times": {"r²SCAN": -0.452, "PBEsol": -0.453, "LAK": -0.444, "HSE06": -0.472}}, "transverse_magnetoresistance_at_100_T_nm_percent": {"r²SCAN": 0.027, "PBEsol": 0.027, "LAK": 0.027, "HSE06": 0.028}}, "structure_in_r²SCAN": {"conventional_cell": {"lengths_A": [4.905, 4.905, 4.905], "angles_deg": [90.0, 90.0, 90.0]}, "primitive_vectors_A": [[4.905, 0.0, 0.0], [0.0, 4.905, 0.0], [0.0, 0.0, 4.905]], "fractional_sites": [["V", 0.25, 0.0, 0.5], ["V", 0.75, 0.0, 0.5], ["V", 0.5, 0.25, 0.0], ["V", 0.5, 0.75, 0.0], ["V", 0.0, 0.5, 0.25], ["V", 0.0, 0.5, 0.75], ["Sb", 0.0, 0.0, 0.0], ["Sb", 0.5, 0.5, 0.5]]}, "notes_on_the_results": {"doubts": ["In HSE06 the program found a gap on its coarse mesh, and warned that it may be false.", "In r²SCAN the Hall tensor's terms change sharply with energy, which our row of energies may not resolve, so at 295 K it may be 10% off or more."]}, "run_times": ["r²SCAN relaxation of the crystal, with a search for lower electronic states, in our DFT code (8 atoms): 56 s on 32 vCPUs (Intel Xeon).", "r²SCAN Fermi sheets at 295 K, with their orbits in a magnetic field, in our DFT code, in which at least one calculation stopped for want of memory: 95 s on 16 vCPUs (Intel Xeon).", "r²SCAN Fermi sheets at 295 K, with their orbits in a magnetic field, in our DFT code (8 atoms): 71 s on 16 vCPUs (Intel Xeon).", "r²SCAN Fermi sheets at 0 K, with their orbits in a magnetic field, in our DFT code, 2 runs (8 atoms): 11 to 49 s each on 16 vCPUs (AMD EPYC, Intel Xeon).", "PBEsol Fermi sheets at 295 K, with their orbits in a magnetic field, in our DFT code, in which at least one calculation stopped for want of memory: 70 s on 16 vCPUs (AMD EPYC).", "PBEsol Fermi sheets at 295 K, with their orbits in a magnetic field, in our DFT code (8 atoms): 57 s on 16 vCPUs (Intel Xeon).", "LAK Fermi sheets at 295 K, with their orbits in a magnetic field, in our DFT code, in which at least one calculation stopped for want of memory: 75 s on 16 vCPUs (Intel Xeon).", "LAK Fermi sheets at 295 K, with their orbits in a magnetic field, in our DFT code (8 atoms): 41 s on 16 vCPUs (Intel Xeon).", "HSE06 Fermi sheets at 295 K, with their orbits in a magnetic field, in our DFT code, in which at least one calculation stopped for want of memory: 70 s on 16 vCPUs (AMD EPYC).", "HSE06 Fermi sheets at 295 K, with their orbits in a magnetic field, in our DFT code (8 atoms): 31 s on 16 vCPUs (AMD EPYC).", "HSE06 Fermi sheets at 0 K, with their orbits in a magnetic field, in our DFT code (8 atoms): 22 s on 16 vCPUs (AMD EPYC).", "r²SCAN with spin–orbit coupling Fermi sheets at 295 K, with their orbits in a magnetic field, in our DFT code, in which at least one calculation stopped for want of memory: 59 s on 16 vCPUs (AMD EPYC).", "r²SCAN with spin–orbit coupling Fermi sheets at 295 K, with their orbits in a magnetic field, in our DFT code (8 atoms): 188 s on 16 vCPUs (Intel Xeon).", "r²SCAN Fermi sheets at 295 K, for the sum over their triangles, in our DFT code (8 atoms): 239 s on 16 vCPUs (AMD EPYC).", "PBEsol Fermi sheets at 295 K, for the sum over their triangles, in our DFT code, 2 runs (8 atoms): 96 to 182 s each on 16 vCPUs (AMD EPYC).", "LAK Fermi sheets at 295 K, for the sum over their triangles, in our DFT code (8 atoms): 580 s on 16 vCPUs (Intel Xeon).", "HSE06 Fermi sheets at 295 K, for the sum over their triangles, in our DFT code (8 atoms): 480 s on 16 vCPUs (Intel Xeon).", "r²SCAN with spin–orbit coupling Fermi sheets at 295 K, for the sum over their triangles, in our DFT code (8 atoms): 570 s on 16 vCPUs (Intel Xeon)."]}